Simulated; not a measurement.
{"formula": "SrCu2In4", "space_group": "Pnma", "property": "orbital make-up of the electronic states", "method": {"name": "r²SCAN, with Löwdin's projections of the states", "program": "our DFT code", "known_error": "In our tests on 61 crystals, our DFT code and VASP agreed within 0.05 eV on a centre and 1 point on a share nine times in ten, but another choice of orbitals often changes a share by 10 to 60% of itself, and typically moves a centre by 0.1 eV, or by 0.3 for an early metal's d and 0.7 for a metal's p."}, "notes": ["Our DFT code projects the states on free atoms' orbitals, made orthogonal by Löwdin's method, and our own script averages over energy, so counts and shares are approximate.", "A shell's centre is the mean energy of the middle 80% of its filled states, over all its element's atoms, and its marks are the means around their 10% and 90% points. Its count includes its share of the bonds, so a formally empty shell has one too.", "Energies are from the Fermi level, and states are counted down to −12 eV, or −17 for In 5s and In 5p. A shell may have gaps between its marks, so its centre is a mean and needn't be a level. Weight in a distant band can pull a mark far out, and the centre too.", "Densities of states are of both spins, and are converged to about 5%, except beside narrow peaks and in dips. Those at the Fermi level are averaged over about 0.1 eV, so beside a steep edge they take in its tail.", "The rest of the states lies in shells that aren't named, such as most elements' outer s, or in no orbital, as between the atoms. Most metals' empty p shells aren't projected on, so their neighbours' counts and shares take in part of that weight.", "The empty d shell of Sr is projected on for the shares, and not for the counts.", "The d shell of Sr is wide enough to take in part of the neighbours' states, so its weight at the Fermi level can be too high.", "These states are calculated without spin–orbit coupling, which would split In 5p."], "structure": {"cell": {"a": 18.382, "b": 4.571, "c": 7.337}, "sites": [["Sr", "4c", 0.1365, 0.25, 0.0219], ["Cu", "4c", 0.2219, 0.25, 0.5357], ["Cu", "4c", 0.4606, 0.25, 0.7604], ["In", "4c", 0.075, 0.25, 0.5027], ["In", "4c", 0.3038, 0.25, 0.2308], ["In", "4c", 0.3147, 0.25, 0.8314], ["In", "4c", 0.4668, 0.25, 0.3217]], "relaxed_in": "r²SCAN", "starting_structure": "a calculated one from the Alexandria database"}, "values": {"filled_shells": {"Cu 3d": {"electrons_per_atom": 9.7, "centre_eV": -3.2, "lower_mark_eV": -3.8, "upper_mark_eV": -2.6}, "In 5s": {"electrons_per_atom": 1.3, "centre_eV": -5.42, "lower_mark_eV": -8.4, "upper_mark_eV": -1.5}, "In 5p": {"electrons_per_atom": 2.3, "centre_eV": -2.93, "lower_mark_eV": -7.0, "upper_mark_eV": -0.6}}, "states_at_the_fermi_level_per_eV_per_atom": 0.31, "mean_states_per_eV_per_atom_in_ranges_from_the_fermi_level": {"−1.5 to 0 eV": 0.41, "−0.3 to 0 eV": 0.32, "0 to 0.3 eV": 0.32, "0 to 1.5 eV": 0.3}, "shares_at_the_fermi_level_percent": {"In 5p": 56, "Sr 4d": 15, "In 5s": 14, "Cu 3d": 7, "the rest": 8}, "states_at_the_fermi_level_per_eV_per_atom_of_its_element": {"Sr 4d": 0.33, "Cu 3d": 0.073, "In 5s": 0.076, "In 5p": 0.31}}, "ground_state": {"method": "r²SCAN", "program": "our DFT code", "energy_above_hull_meV_per_atom": 58, "magnetic_order": "none"}, "notes_on_the_results": {"notes": ["Within 1.5 eV of the Fermi level the density of states, per eV and atom and averaged over about 0.1 eV, is highest (0.52) at −1.30 eV. Within 1.5 eV of the Fermi level it is lowest (0.25) at +0.65 eV."]}, "run_times": {"this_property": ["Our DFT code, r²SCAN single point with density of states, 2 runs (28 atoms, 120 k-points, 540-point k-mesh for the density of states): 1.7 to 5.0 min each on 16 vCPUs.", "Of these, the runs added for the analysis of the shells (methods run: r²SCAN) used 81 vCPU-minutes.", "Of these, the runs added for the analysis of the Fermi level (methods run: r²SCAN) used 27 vCPU-minutes.", "A calculation may also rest on runs that weren't added for it."]}}